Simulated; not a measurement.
{"formula": "Na5AmO6", "space_group": "C2/m", "property": "refractive index and optical absorption", "method": {"name": "r²SCAN with spin–orbit coupling, by independent particles, with the shift that would give HSE06's gap without the coupling, and without excitons, local fields or phonons", "program": "dft", "known_error": "In our tests it missed 15 measured gaps of compounds of Tl, Pb or Bi by 0.4 eV on average, mostly too low, and eight refractive indices were 4% too high."}, "notes": ["Each transition is smeared by 0.1 eV, which limits how well an onset is placed.", "The remaining notes are on the crystal's structure and ground state.", "Nearly all the compounds of Am from which the hull is built are copies of like elements' compounds, so a missing competing phase is likelier than usual.", "In our tests against measurement, r²SCAN bound trivalent americium too weakly, by about 0.8 eV for each Am atom, and tetravalent by 0.4. So it can make americium divalent where it really isn't.", "The gap in r²SCAN is typically 20 to 30% too narrow, by our tests."], "caution": "Some of these results are doubtful; see the notes after them.", "values": {"refractive_index_at_long_wavelengths": 1.86, "electronic_permittivity": 3.45, "refractive_index_at_589_nm": 1.91, "refractive_index_at_589_nm_by_polarisation": {"at 21° from a": 1.9, "along b": 1.9, "at 41° from c": 1.91}, "birefringence_at_long_wavelengths": 0.009, "birefringence_at_589_nm": 0.011, "abbe_number": 25, "onset_of_direct_absorption_at_1_per_μm_eV": 4.43, "onset_of_direct_absorption_at_10_per_μm_eV": 4.8, "direct_absorption_at_589_nm_per_μm": 0, "efficiency_of_an_ideal_solar_cell_0.5_μm_thick_by_direct_absorption_percent": 0.1}, "structure": {"cell": {"a": 5.751, "b": 9.891, "c": 5.678, "beta": 110.51}, "sites": [["Na", "2a", 0, 0, 0], ["Na", "4g", 0, 0.326, 0], ["Na", "4h", 0, 0.1671, 0.5], ["Am", "2d", 0, 0.5, 0.5], ["O", "4i", 0.2913, 0, 0.709], ["O", "8j", 0.2171, 0.3563, 0.7228]], "relaxed_in": "r²SCAN", "starting_structure": "a guess, made by putting other elements into another crystal's structure, with its cell estimated from like compounds, by learned potentials and a fit to DFT's volumes"}, "ground_state": {"method": "r²SCAN", "program": "dft", "energy_above_hull_meV_per_atom": 3, "magnetic_order": "none"}, "notes_on_the_results": {"notes": ["Every transition is moved up by 2.29 eV, which without the coupling would make the least direct gap 3.76 eV, as in HSE06. The coupling narrows r²SCAN's least direct gap by 0.03 eV, to 1.44 eV, which the shift makes 3.72 eV. It narrows r²SCAN's band gap by 0.04 eV, and the same change turns the 3.73 eV in HSE06 into 3.69 eV.", "Direct absorption that is under 1 per μm, but can still matter in a thick piece, begins at the least direct gap of 3.72 eV.", "The polarisations' onsets lie close together: their spread, from where one reaches 1 per μm to where all do, is 0.04 eV.", "Up to 11 eV, the mean ε₂, smoothed by 0.1 eV, has peaks of 5.4 at 5.2 eV, 3.3 at 6.4 eV, 7.0 at 7.6 eV and 4.4 at 8.5 eV.", "Without the coupling, by the same functional and shift, absorption would reach 1 per μm at 4.67 eV, which is 0.94 eV above its band gap of 3.73 eV; the index at 589 nm would be 1.92; the Abbe number would be 24.1; a film's efficiency would be 0.1%.", "The shift exceeds the unshifted direct gap with the coupling, so the strength of the absorption near the edge is uncertain. r²SCAN misplaces the f levels of Am, so the transitions from or to them are unreliable.", "HSE06's own gap with the coupling is 3.16 eV, where this spectrum takes 3.69."]}, "run_times": {"this_property": ["r²SCAN single point, 2 runs (12 atoms): 9 s (4×4×4 k-mesh) and 34 s (294 k-points) on 4 vCPUs (Intel Xeon).", "HSE06 single point with band energies (12 atoms, 5×5×5 k-mesh, bands at 5 k-points): 56 s on 16 vCPUs (AMD EPYC).", "r²SCAN+SOC single point with band energies (12 atoms, 4×4×4 k-mesh, with a search for the band edges over many further k-points): 57 s on 16 vCPUs (Intel Xeon).", "r²SCAN+SOC single point with independent-particle optics (12 atoms, 5×5×5 k-mesh, 15×15×15 k-mesh for the optics, 94 empty bands): 37 min on 32 vCPUs (Intel Xeon).", "r²SCAN single point with independent-particle optics (12 atoms, 5×5×5 k-mesh, 15×15×15 k-mesh for the optics, 47 empty bands): 2.6 min on 16 vCPUs (Intel Xeon).", "r²SCAN single point with independent-particle optics (12 atoms, 5×5×5 k-mesh, 47 empty bands, k·p interpolation between the k-points): 7.1 min on 4 vCPUs (Intel Xeon).", "Together these used 21 vCPU-hours."]}}